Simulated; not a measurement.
{"formula": "Eu2Ge", "space_group": "Pnma", "property": "orbital make-up of the electronic states", "method": {"name": "r²SCAN, with Löwdin's projections of the states", "program": "our DFT code", "known_error": "In our tests on 61 crystals, our DFT code and VASP agreed within 0.05 eV on a centre and 1 point on a share nine times in ten, but another choice of orbitals often changes a share by 10 to 60% of itself, and typically moves a centre by 0.1 eV, or by 0.3 for an early metal's d and 0.7 for a metal's p."}, "notes": ["Our DFT code projects the states on free atoms' orbitals, made orthogonal by Löwdin's method, and our own script averages over energy, so counts and shares are approximate.", "A shell's centre is the mean energy of the middle 80% of its filled states, over all its element's atoms, and its marks are the means around their 10% and 90% points. Its count includes its share of the bonds, so a formally empty shell has one too.", "Energies are from the Fermi level, and states are counted down to −12 eV, or −17 for Eu 5d, Ge 4s and Ge 4p. A shell may have gaps between its marks, so its centre is a mean and needn't be a level. Weight in a distant band can pull a mark far out, and the centre too.", "Densities of states are of both spins, and are converged to about 5%, except beside narrow peaks and in dips. Those at the Fermi level are averaged over about 0.1 eV, so beside a steep edge they take in its tail.", "The rest of the states lies in shells that aren't named, such as most elements' outer s, or in no orbital, as between the atoms. Most metals' empty p shells aren't projected on, so their neighbours' counts and shares take in part of that weight.", "The d shell of Eu is wide enough to take in part of the neighbours' states, so its weight in the filled states and at the Fermi level can be too high.", "These states are calculated without spin–orbit coupling, which would split Eu 4f.", "The remaining notes are on the crystal's structure and ground state.", "r²SCAN puts Eu's filled 4f levels too high, which narrows the gap of a compound of divalent Eu or closes it, and its volume can be 5% too small.", "r²SCAN can choose the wrong magnetic order in a metal."], "structure": {"cell": {"a": 7.693, "b": 4.928, "c": 9.433}, "sites": [["Eu", "4c", 0.0249, 0.25, 0.1787], ["Eu", "4c", 0.1522, 0.25, 0.5765], ["Ge", "4c", 0.2467, 0.25, 0.8922]], "relaxed_in": "r²SCAN", "starting_structure": "a measured one from the Crystallography Open Database"}, "values": {"filled_shells": {"Eu 5d": {"electrons_per_atom": 1.4, "centre_eV": -2.05, "lower_mark_eV": -7.0, "upper_mark_eV": -0.5}, "Eu 4f": {"electrons_per_atom": 6.9, "centre_eV": -0.43, "lower_mark_eV": -0.6, "upper_mark_eV": -0.3}, "Ge 4s": {"electrons_per_atom": 1.3, "centre_eV": -7.79, "lower_mark_eV": -8.1, "upper_mark_eV": -7.4}, "Ge 4p": {"electrons_per_atom": 3.1, "centre_eV": -1.54, "lower_mark_eV": -2.6, "upper_mark_eV": -0.8}}, "states_at_the_fermi_level_per_eV_per_atom": 0.22, "mean_states_per_eV_per_atom_in_ranges_from_the_fermi_level": {"−1.5 to 0 eV": 3.75, "−0.3 to 0 eV": 1.85, "0 to 0.3 eV": 0.35, "0 to 1.5 eV": 0.72}, "shares_at_the_fermi_level_percent": {"Eu 4f": 59, "Eu 5d": 25, "Ge 4p": 13, "Ge 4s": 1, "the rest": 3}, "states_at_the_fermi_level_per_eV_per_atom_of_its_element": {"Eu 5d": 0.08, "Eu 4f": 0.19, "Ge 4s": 0.003, "Ge 4p": 0.084}}, "ground_state": {"method": "r²SCAN", "program": "our DFT code", "energy_above_hull_meV_per_atom": 0, "magnetic_order": "ferromagnetic"}, "notes_on_the_results": {"notes": ["Within 1.5 eV of the Fermi level the density of states, per eV and atom and averaged over about 0.1 eV, is highest (14.91) at −0.45 eV. It stays above half of that from −0.58 to −0.28 eV. Within 1.5 eV of the Fermi level it is lowest (0.19) at +0.05 eV."]}, "run_times": {"this_property": ["Our DFT code, r²SCAN single point with density of states (12 atoms, 140 k-points, 819-point k-mesh for the density of states, spin-polarised): 1.9 min on 16 vCPUs (AMD EPYC)."]}}